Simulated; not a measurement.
{"property": "hyperfine couplings of a paramagnetic defect, as ESR and ENDOR would see them", "host": "diamond", "formula": "C", "defect": "Mo on a site of C", "symbol": "Mo_C", "charge": -1, "spin_S": "1/2", "method": "Every coupling is calculated by DFT, and not measured, in the plane-wave PAW program VASP 6.6.1 (a patched build), with the tensors as in Szász, Hornos, Marsman and Gali (Phys. Rev. B 88, 075202). Each is under its method's name: the screened hybrid HSE06; DD-PBE0, an unscreened hybrid with a share of 1/ε∞ = 0.173 of exact exchange (with ε∞ from r²SCAN in our DFT code); the meta-GGA r²SCAN; or the GGA PBEsol. With less exact exchange a trapped carrier tends to spread further. The cell has 216 sites, on r²SCAN's lattice from our DFT code, with the Γ point alone, a cutoff of 400 eV and the PAW files C and Mo_sv_GW. The starting structure and the spin came from an earlier search over sites, shapes and spins, in r²SCAN and HSE06 in our DFT code. HSE06 relaxed it at that spin, aiming at forces under 0.05 eV/Å. Each method was then made self-consistent at that one structure and spin, from HSE06's orbitals. The contact term includes VASP's perturbative term for the core's polarisation at C and Mo, which VASP finds with a GGA's potential in every method. The calculation is scalar-relativistic, with no spin–orbit coupling, and so has no g shift and no orbital term. It has no vibrations either. Nuclear spins, moments and abundances are from EasySpin's table, after Stone (IAEA INDC(NDS)-0658 and 0650).", "lab_check": "For transition-metal guests' own nuclei, the method missed its check against 28 measured couplings: HSE06's median error in a coupling's size was 39%, with 8 within 30%. DD-PBE0's was 39%, r²SCAN's 51% and PBEsol's 48%. Even the 16 d³ and d⁵ ions of V to Fe, which have little orbital moment, were all too small in size in HSE06, by 30 to 57%. The 5 d⁷ and d⁸ ions of Co, Ni and Cu, whose orbital term is left out, were all too large, by 15 to 216%. For nuclei other than transition-metal guests' own, the method passed its check against 73 measured couplings of 45 centres: HSE06's median error in a coupling's size was 7%, with 65 within 30%. DD-PBE0's was 7%, r²SCAN's 10% and PBEsol's 19%. HSE06's median error in 16 measured quadrupole couplings' sizes was 8%, and 58 of 71 centres had the point group of their source's model. Signs weren't checked, and many of the measured values were read from abstracts or from others' tables. Another 8 measured centres have no finished calculation.", "known_error": "In tests in HSE06 on a few centres, the largest coupling of the atom with the most spin changed by up to 7% in a cell twice as large (5 centres, in SiC, AlN, Si₃N₄ and HfO₂), by up to 3% with a higher cutoff and finer grids (9 centres), and by under 1% when relaxed further (10). In the first two of those tests, weaker couplings changed by up to 11% and 6%. All of those were at the Γ point. For five more centres in smaller cells of InGaZnO₄, In₂O₃ and ZnO, three of them at a mean-value point, the higher cutoff and finer grids changed none by over 4%. In narrower gaps the spin reaches further, and the errors are larger: for Se⁺ in Si, in PBEsol, 512 sites on a mesh changed the nearest Si's coupling by about 20%, and a weaker one by over a factor of two. Each PAW file was tested on a few small radicals or free ions, against all-electron X2C in PySCF in the same functional, with the coupling's operator by our own code. Each isotope below has VASP's error in a for the worst test with s-like spin, and for the worst with pure p or d spin, whose a comes from polarisation alone, where there was such a test. Those errors are percentages of the all-electron HSE06 value, and a positive one lies on the side away from zero. With p or d spin, much of r²SCAN's and PBEsol's difference from HSE06 in a is this error in the core's treatment, so b and the atoms' spins compare the functionals more fairly. The field gradients weren't tested in that way. Quadrupole couplings of B, Zn, Ga, Ge and In may be somewhat off. Searching 47 defects again, with three times the random moves, found a state that was over 0.1 eV lower at 5 of their 154 stable charges (3%), all in oxides.", "definitions": "Couplings are for H = S·A·I, with the state's whole spin S, and include the sign of the isotope's magnetic moment. The isotropic part a is the contact term. The axial part b is half of the dipolar principal value of largest size, so an axial tensor has a + 2b along its axis and a − b across it. At g = 2, 28.0 MHz splits a line by 1 mT. Vzz is the electric field gradient's principal value of largest size, and η is |Vxx − Vyy|/|Vzz|. In the methods other than HSE06, b and Vzz are from the principal values whose axes lie nearest to HSE06's. An atom's spin is the net spin, in electrons, of all the space that is nearer to it than to any other atom, so a vacancy's is shared among its neighbours. The parts by angular momentum are those within its PAW sphere, which misses much of a diffuse orbital and can take in some of a neighbour's. Places are in Å from the defect's middle. They and the axes are in the Cartesian frame of the primitive cell below. A small v is a vacancy.", "notes": ["Spin lies in the d shell of Mo. Except in high-spin d⁵ and octahedral d³, the missing orbital term can change its couplings by up to a factor of three, or even their sign.", "A list of an atom's neighbours stops at twelve, so more can lie within its range of lengths."], "structure_in_HSE06": {"in_words": "One Mo lies on a 4-fold site of C, with 12 C at 1.86 to 2.59 Å.", "atoms_as_element_x_y_z_spin": ["Mo 0.00 0.00 0.00 0.72", "C 1.07 -1.08 -1.07 0.02", "C -1.07 1.08 -1.07 0.02", "C 1.07 1.08 1.07 0.02", "C -1.07 -1.08 1.07 0.02"]}, "spin_on_all_atoms_by_element": {"HSE06": {"C": 0.28, "Mo": 0.72}, "DD-PBE0": {"C": 0.29, "Mo": 0.71}, "r²SCAN": {"C": 0.28, "Mo": 0.72}, "PBEsol": {"C": 0.33, "Mo": 0.67}}, "isotopes": {"⁹⁵Mo": {"I": "5/2", "γ/2π_MHz/T": -2.788, "Q_barn": -0.022, "natural_abundance_percent": 15.92, "tests_on_radicals": {"with pure d spin": {"all_electron_a_in_HSE06_MHz": 182, "VASP's_error_percent": {"HSE06": -7, "r²SCAN": -14, "PBEsol": -7}}}}, "¹³C": {"I": "1/2", "γ/2π_MHz/T": 10.708, "natural_abundance_percent": 1.07, "tests_on_radicals": {"with s-like spin": {"all_electron_a_in_HSE06_MHz": 288, "VASP's_error_percent": {"HSE06": 1, "r²SCAN": 9, "PBEsol": 5}}, "with pure p spin": {"all_electron_a_in_HSE06_MHz": 83.2, "VASP's_error_percent": {"HSE06": 5, "r²SCAN": 40, "PBEsol": 19}}, "VASP's_error_in_b_in_HSE06_percent": 3}}}, "about_the_shells": "No symmetry was imposed on the runs. The approximate point group has those of the crystal's operations that keep the nearby atoms within 0.07 Å (0.2 Å in a flexible network, if its bonds match), and the main spins and their couplings within 15%, in HSE06 or on a mesh if one was run. Spins and tensors are averaged over it, since the supercell and its k-point often have less symmetry than the defect. Where they split like nuclei by more than that, the group found is too low. A shell is the nuclei of one element that lie about as far from the defect's middle and whose principal values match within about 5% of the largest, by symmetry or by chance. Its values are their mean, and its place, neighbours and axis are those of one of them. Only the defect's own atoms, those with the most spin and the most strongly coupled are given, and none that lies nearly as close to the defect's image in the next cell. The values are for one frozen structure, whose spin can be gathered on fewer atoms than ESR finds. A real centre that hops or tunnels between like distortions shows their average, and one on another of the host's sites may differ.", "approximate_point_group": "D2d", "shells": [{"nucleus": "⁹⁵Mo", "count": 1, "role": "the defect's own and the one with the most spin in HSE06", "place_Å": "0.00 0.00 0.00", "neighbours": "12 C at 1.86 to 2.59 Å", "spin_on_each_atom": {"HSE06": 0.718, "DD-PBE0": 0.708, "r²SCAN": 0.717, "PBEsol": 0.672}, "spin_in_its_sphere_in_HSE06": {"s": 0.005, "p": -0.004, "d": 0.664}, "isotropic_a_MHz": {"HSE06": 47.0, "r²SCAN": 37.3}, "core's_part_of_a_in_HSE06_MHz": 13.1, "axial_b_MHz": {"HSE06": -23.4, "DD-PBE0": -23.4, "r²SCAN": -19.9, "PBEsol": -23.5}, "principal_values_in_HSE06_MHz": [70.5, 70.5, 0.12], "axis_of_b_in_HSE06": "0.00 1.00 0.00", "quadrupole_coupling_eQVzz/h_MHz": {"HSE06": -5.12, "DD-PBE0": -5.1, "r²SCAN": -4.59, "PBEsol": -4.96}, "η_in_HSE06": 0.0}, {"nucleus": "¹³C", "count": 4, "place_Å": "-1.82 0.02 -1.82", "from_the_nearest_atom_with_the_most_spin_Å": 2.57, "neighbours": "4 C at 1.50 to 1.56 Å", "spin_on_each_atom": {"HSE06": 0.021, "DD-PBE0": 0.021, "r²SCAN": 0.023, "PBEsol": 0.022}, "spin_in_its_sphere_in_HSE06": {"s": 0.006, "p": 0.01}, "isotropic_a_MHz": {"HSE06": 47.9, "DD-PBE0": 48.9, "r²SCAN": 52.8, "PBEsol": 53.3}, "core's_part_of_a_in_HSE06_MHz": -1.02, "axial_b_MHz": {"HSE06": 2.24, "DD-PBE0": 2.24, "r²SCAN": 2.34, "PBEsol": 2.23}, "principal_values_in_HSE06_MHz": [52.3, 45.7, 45.5], "axis_of_b_in_HSE06": "0.64 0.42 0.64"}, {"nucleus": "¹³C", "count": 4, "place_Å": "-1.07 1.08 -1.07", "from_the_nearest_atom_with_the_most_spin_Å": 1.86, "neighbours": "3 C at 1.50 Å and 1 Mo at 1.86 Å", "spin_on_each_atom": {"HSE06": 0.019, "DD-PBE0": 0.02, "r²SCAN": 0.021, "PBEsol": 0.024}, "spin_in_its_sphere_in_HSE06": {"s": -0.002, "p": -0.012}, "isotropic_a_MHz": {"HSE06": -13.8, "DD-PBE0": -13.0, "r²SCAN": -12.0, "PBEsol": -10.4}, "core's_part_of_a_in_HSE06_MHz": 2.65, "axial_b_MHz": {"HSE06": 0.65, "DD-PBE0": 0.68, "r²SCAN": 0.84, "PBEsol": 0.78}, "principal_values_in_HSE06_MHz": [-14.7, -14.2, -12.5], "axis_of_b_in_HSE06": "0.71 -0.01 0.71"}, {"nucleus": "¹³C", "count": 8, "place_Å": "-1.83 1.83 -0.02", "from_the_nearest_atom_with_the_most_spin_Å": 2.59, "neighbours": "4 C at 1.50 to 1.56 Å", "spin_on_each_atom": {"HSE06": 0.008, "DD-PBE0": 0.008, "r²SCAN": 0.008, "PBEsol": 0.009}, "spin_in_its_sphere_in_HSE06": {"s": 0.001, "p": 0.003}, "isotropic_a_MHz": {"HSE06": 9.71, "DD-PBE0": 9.8, "r²SCAN": 9.56, "PBEsol": 10.6}, "core's_part_of_a_in_HSE06_MHz": -0.53, "axial_b_MHz": {"HSE06": 1.28, "DD-PBE0": 1.28, "r²SCAN": 1.34, "PBEsol": 1.26}, "principal_values_in_HSE06_MHz": [12.3, 8.63, 8.22], "axis_of_b_in_HSE06": "0.82 -0.55 -0.18"}, {"nucleus": "¹³C", "count": 4, "place_Å": "-2.71 0.89 -2.70", "from_the_nearest_atom_with_the_most_spin_Å": 3.93, "neighbours": "4 C at 1.52 to 1.55 Å", "spin_on_each_atom": {"HSE06": 0.004, "DD-PBE0": 0.004, "r²SCAN": 0.005, "PBEsol": 0.005}, "spin_in_its_sphere_in_HSE06": {"s": 0.001, "p": 0.002}, "isotropic_a_MHz": {"HSE06": 4.02, "DD-PBE0": 3.98, "r²SCAN": 4.19, "PBEsol": 3.77}, "core's_part_of_a_in_HSE06_MHz": -0.4, "axial_b_MHz": {"HSE06": 0.69, "DD-PBE0": 0.7, "r²SCAN": 0.77, "PBEsol": 0.74}, "principal_values_in_HSE06_MHz": [5.39, 3.35, 3.31], "axis_of_b_in_HSE06": "0.61 -0.50 0.61"}, {"nucleus": "¹³C", "count": 4, "place_Å": "0.88 2.68 -0.88", "from_the_nearest_atom_with_the_most_spin_Å": 2.96, "neighbours": "4 C at 1.54 to 1.56 Å", "spin_on_each_atom": {"HSE06": 0.004, "DD-PBE0": 0.004, "r²SCAN": 0.003, "PBEsol": 0.005}, "isotropic_a_MHz": {"HSE06": 1.8, "DD-PBE0": 2.0, "r²SCAN": 2.25, "PBEsol": 2.44}, "core's_part_of_a_in_HSE06_MHz": 0.17, "axial_b_MHz": {"HSE06": 0.76, "DD-PBE0": 0.75, "r²SCAN": 0.76, "PBEsol": 0.73}, "principal_values_in_HSE06_MHz": [3.33, 1.11, 0.96], "axis_of_b_in_HSE06": "0.33 0.89 -0.33"}, {"nucleus": "¹³C", "count": 4, "place_Å": "3.58 0.00 -3.57", "from_the_nearest_atom_with_the_most_spin_Å": 5.06, "neighbours": "4 C at 1.52 to 1.54 Å", "spin_on_each_atom": {"HSE06": 0.001, "DD-PBE0": 0.001, "r²SCAN": 0.001, "PBEsol": 0.002}, "isotropic_a_MHz": {"HSE06": 2.69, "DD-PBE0": 2.87, "r²SCAN": 3.27, "PBEsol": 3.62}, "core's_part_of_a_in_HSE06_MHz": 0.02, "axial_b_MHz": {"HSE06": 0.15, "DD-PBE0": 0.15, "r²SCAN": 0.16, "PBEsol": 0.15}, "principal_values_in_HSE06_MHz": [3.0, 2.55, 2.52], "axis_of_b_in_HSE06": "-0.67 -0.33 0.67"}, {"nucleus": "¹³C", "count": 4, "place_Å": "1.79 -3.58 -1.79", "from_the_nearest_atom_with_the_most_spin_Å": 4.38, "neighbours": "4 C at 1.53 to 1.55 Å", "spin_on_each_atom": {"HSE06": 0.001, "DD-PBE0": 0.001, "r²SCAN": 0.001, "PBEsol": 0.001}, "isotropic_a_MHz": {"HSE06": 2.48, "DD-PBE0": 2.7, "r²SCAN": 2.95, "PBEsol": 3.74}, "core's_part_of_a_in_HSE06_MHz": 0.02, "axial_b_MHz": {"HSE06": 0.24, "DD-PBE0": 0.25, "r²SCAN": 0.26, "PBEsol": 0.26}, "principal_values_in_HSE06_MHz": [2.97, 2.27, 2.19], "axis_of_b_in_HSE06": "-0.34 0.88 0.34"}], "agreement_between_methods": {"about": "Each is against HSE06. The overlap is 1 − Σ|s − s′|/Σ(|s| + |s′|) over all atoms, and is 1 where their spins are the same. The counts and the mean are over the shells above that have a principal value of 5 MHz or more in HSE06, and the mean is of the changes' sizes, in the principal value whose axis lies nearest to that of HSE06's largest.", "DD-PBE0": {"overlap_of_the_atoms'_spins": 0.99, "shells_with_the_same_sign_of_a": "5 of 5", "same_strongest_shell": true, "mean_change_in_the_largest_principal_value_percent": 2}, "r²SCAN": {"overlap_of_the_atoms'_spins": 0.98, "shells_with_the_same_sign_of_a": "5 of 5", "same_strongest_shell": false, "mean_change_in_the_largest_principal_value_percent": 9}, "PBEsol": {"overlap_of_the_atoms'_spins": 0.95, "shells_with_the_same_sign_of_a": "5 of 5", "same_strongest_shell": false, "mean_change_in_the_largest_principal_value_percent": 13}}, "host_crystal": {"space_group": "Fd-3m", "primitive_cell_Å": ["0.0000 1.7799 -1.7799", "-1.7799 -1.7799 0.0000", "0.0000 1.7799 1.7799"], "supercell_matrix": [[-3, 0, 3], [-3, 0, -3], [-3, -6, -3]], "nearest_image_Å": 10.7}, "run_times": ["a rough start in PBEsol or PBEsol+U, an HSE06 relaxation, and the couplings in HSE06 and then in the three other methods, in VASP (216 atoms): 6,667 s on 16 vCPUs (AMD EPYC)."]}